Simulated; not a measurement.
{"formula": "HfN", "space_group": "Fm-3m", "property": "relaxed structure and ground state", "method": {"name": "PBE", "program": "dft", "in_general": "The crystal is relaxed with density functional theory in a plane-wave PAW code, using PBE, a GGA functional, with spin. DFT starts from a learned potential's guess (PET-MAD or PET-OMat) where that lies near the starting structure, and from the starting structure too where the guess goes far. A few collinear magnetic orders are tried wherever a moment survives, and the relaxation keeps the starting symmetry unless such an order lowers it. All this is at 0 K, for perfectly ordered crystals, without zero-point energy, spin–orbit coupling, a Hubbard U or long-range dispersion forces."}, "structure": {"cell": {"a": 4.547}, "sites": [["Hf", "4a", 0, 0, 0], ["N", "4b", 0.5, 0.5, 0.5]], "relaxed_in": "PBE", "starting_structure": "a measured one from the Crystallography Open Database", "before_relaxation": {"space_group": "Fm-3m", "cell": {"a": 4.518}, "sites": [["Hf", "4a", 0, 0, 0], ["N", "4b", 0.5, 0.5, 0.5]]}}, "values": {"volume_Å3_per_atom": 11.75, "density_g_per_cm3": 13.6, "formation_energy_eV_per_atom": -1.656, "band_gap_eV": 0.0, "magnetic_order": "none"}, "measured": ["Measured at an unlisted temperature: a = 4.518 Å (Rudy, Metallurgical Transactions 1, 1249, 1970; COD 1539063). The relaxed volume is 1.9% larger."], "notes_on_the_results": {"notes": ["Relaxed HfN: space group Fm-3m, 2 atoms in the primitive cell, 11.75 Å³ per atom, 13.60 g/cm³", "Neighbours: Hf has 6 N at 2.27 Å and 12 Hf at 3.22 Å [HfN₆ octahedron]. N has 6 Hf at 2.27 Å.", "Formation energy: −1.656 eV per atom, from hcp Hf (space group P6_3/mmc) and N₂ molecules.", "Magnetism: no moments. No lower state came from starting with parallel spins.", "Band gap (PBE): none, so it is a metal. The density of states at the Fermi level, averaged over about 0.1 eV, is 0.31 per eV per atom."]}, "run_times": {"this_calculation": ["PBE single point, 4 runs (2 atoms): from 1 s (13×13×13 k-mesh, light settings) to 3 s (7×7×7 k-mesh, spin-polarised) on 4 vCPUs (Intel Xeon), summing to 7 s.", "PBE relaxation, 2 runs (2 atoms, 4 steps): 4 s (16×16×16 k-mesh) and 5 s (21×21×21 k-mesh) on 4 vCPUs (Intel Xeon).", "PBE single point with band energies (2 atoms, 12×12×12 k-mesh, bands at 256 k-points): 1 s on 4 vCPUs (Intel Xeon).", "Together these used 68 vCPU-seconds."]}}